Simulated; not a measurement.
{"formula": "HfSnS3", "space_group": "Pnma", "property": "point defect", "of": {"defect": "F on S's site", "site": ["S", "4c", 0.1723, 0.25, 0.4942]}, "method": {"name": "r²SCAN+rVV10 supercell at one k-point, searched from several starting structures in PBEsol, corrected for its size, and set against HSE06's band edges", "program": "VASP 6.6.1, with our DFT code for the band edges and the permittivity, and pydefect 0.10.1 for the correction"}, "notes": ["Charges from +1 to −1 were calculated, in a supercell of 60 atoms whose images lie 9.9 Å apart. There, at one mean-value k-point, away from Γ, VASP relaxed 13 defect structures with PBEsol, and then, with r²SCAN+rVV10, the best at each charge that the defect held. A relaxation stops, often at its first step in the second functional, once it is predicted to gain under 4 meV more in the first or 8 meV in the second, and that gain is counted. One that runs out of steps may have up to 50 meV left. The size correction (after Kumagai and Oba) uses a static permittivity of 15 to 28 by axis. Of three sites it is on the one that is lowest at a charge of +1, by 0.11 and 0.23 eV in PBEsol. Its other charges were started only there, and on another site its levels may differ.", "Only the nearest neighbours are listed, so longer bonds may be left out.", "The remaining notes are on the crystal's structure and ground state.", "The gap in r²SCAN+rVV10 is typically 20 to 30% too narrow, by our tests."], "values": {"host_band_gap_eV": 1.67, "stable_charges": [1, 0], "transition_levels": [{"charges": "+1/0", "above_valence_band_eV": 1.65, "below_conduction_band_eV": 0.02, "kind": "shallow donor"}], "formation_energy_with_fermi_level_at_valence_band_top_eV": {"+1": -0.17, "0": 1.48, "-1": 3.58}, "formation_energy_with_fermi_level_in_mid_gap_eV": 0.66, "growth_for_these_energies": {"favours_the_defect": "most", "chemical_potentials_from_elements_at_0_K_eV": {"F": -4.35, "S": -1.1}, "in_equilibrium_with": ["elemental Sn", "solid HfS₂ from the Materials Project", "solid HfF₄ (structure by analogy)"]}}, "structure": {"cell": {"a": 9.232, "b": 3.694, "c": 13.888}, "sites": [["Hf", "4c", 0.1604, 0.25, 0.0498], ["Sn", "4c", 0.0439, 0.25, 0.6712], ["S", "4c", 0.0142, 0.25, 0.8933], ["S", "4c", 0.1723, 0.25, 0.4942], ["S", "4c", 0.2691, 0.25, 0.2158]], "relaxed_in": "r²SCAN+rVV10", "starting_structure": "a measured one from the Crystallography Open Database"}, "ground_state": {"method": "r²SCAN+rVV10", "program": "our DFT code", "energy_above_hull_meV_per_atom": 0, "magnetic_order": "none"}, "notes_on_the_results": {"notes": ["Aligned by the mean electrostatic potential, HSE06's valence-band top lies 0.20 eV below r²SCAN+rVV10's, and its conduction-band bottom 0.21 eV above r²SCAN+rVV10's, whose gap is 1.26 eV with the supercell's settings. These values leave out spin–orbit coupling, which hardly changes the ground state's gap. Unless it is said below, a deep level stays put while those edges move, so its depth changes by that edge's shift.", "The level (+1/0) is shallow: no deeper state of its electron was found by a search that began in PBEsol, and a hydrogen-like model with a calculated band mass of 0.67 free-electron masses binds it by roughly 0.022 eV. No negative state was found to be stable in the gap (though the crossing (+1/−1) lies only 0.20 eV inside the conduction band).", "At a charge of +1, it has 2 Hf at 2.14 Å, where S had 2 Hf at 2.53 Å and 1 Sn at 2.73 Å (of which 1 Sn is now 3.32 Å away), and lies 0.7 Å off the site.", "At a charge of −1 it or the atoms near it can rearrange, but the best such structure that was found misses being stable by 0.43 eV where it comes nearest: it has 2 Hf at 2.15 Å, where S had 2 Hf at 2.53 Å and 1 Sn at 2.73 Å (of which 1 Sn is now 3.29 Å away), and lies 1.0 Å off the site.", "F₂ is taken as no richer than at 1000 K and 1 bar, and all else is at 0 K. With the Fermi level less than 0.17 eV above the valence-band top its energy is below zero, so it would form until it had pushed the Fermi level back."], "on_the_method": {"known_error": "Twenty donors' levels were 0.15 eV from measured ones on average, but the seven deeper than 0.1 eV were 0.4 off and the worst 1.4; formation energies were 0.5 eV off for Schottky and Frenkel pairs, nearly all in halides, and a like calculation of neutral oxygen vacancies was 0.8 eV off."}}, "run_times": {"this_property": ["Our DFT code, r²SCAN single point, 2 runs (20 atoms): 7 s (20 k-points) and 30 s (84 k-points) on 4 vCPUs (AMD EPYC).", "Our DFT code, r²SCAN single point with band energies, 2 runs (20 atoms, 20 k-points): 11 s (bands at 20 k-points) and 14 s (bands at 92 k-points) on 16 vCPUs (AMD EPYC).", "Our DFT code, HSE06 single point with band energies (20 atoms, 32 k-points, bands at 4 k-points): 3.8 min on 32 vCPUs (AMD EPYC).", "Our DFT code, r²SCAN single point with band energies (20 atoms, 48 k-points, bands at 4 k-points): 32 s on 4 vCPUs (AMD EPYC).", "Our DFT code, r²SCAN DFPT Γ-point phonons, permittivity and Born charges with their ground state (20 atoms, 60 k-points, further k-points of its own for the field's response): 3.5 min on 16 vCPUs (AMD EPYC).", "pydefect, finite-size charge corrections, 13 runs: 2 to 3 s each on 4 vCPUs (Intel Xeon), summing to 29 s.", "Its runs, timed or not, include those on the perfect crystal, and any on an element, but not those behind its hull of competing phases."]}}